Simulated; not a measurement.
{"formula": "Mg2CrTaO6", "space_group": "P2_1/m", "property": "orbital make-up of the electronic states", "method": {"name": "r²SCAN+U (U = 1 eV on Cr), with Löwdin's projections of the states", "program": "our DFT code", "known_error": "In our tests on eleven compounds of Cr to Ni, VASP's U, which acts on other orbitals than our DFT code's, gave the d states 1 to 9 points more of the valence edge, in one made the lowest empty state another band's, and moved the d states' centre up by up to 0.4 eV and the anion's p down by up to 0.6 in the five where those were compared, while another choice of orbitals often changes a share by 10 to 60% of itself."}, "notes": ["Our DFT code projects the states on free atoms' orbitals, made orthogonal by Löwdin's method, and our own script averages over energy, so counts and shares are approximate.", "A shell's centre is the mean energy of the middle 80% of its filled states, over all its element's atoms, and its marks are the means around their 10% and 90% points. Its count includes its share of the bonds, so a formally empty shell has one too.", "What a shell has below the lowest energy that is counted, as in the 2s bands of N, O and F, is left out, so its count can be short.", "Energies are from the valence-band top, and states are counted down to −12 eV. A shell may have gaps between its marks, so its centre is a mean and needn't be a level. Weight in a distant band can pull a mark far out, and the centre too.", "The U lowers the filled states of the shell that it acts on and raises the empty ones, so these figures depend on its size.", "The shares of the highest filled and the lowest empty state are means over any states that are degenerate with them. Those within 0.3 eV can differ, since a flatter band nearby can outweigh that state.", "The rest of the states lies in shells that aren't named, such as most elements' outer s, or in no orbital, as between the atoms. Most metals' empty p shells aren't projected on, so their neighbours' counts and shares take in part of that weight.", "These states are calculated without spin–orbit coupling, which would split Ta 5d.", "The remaining notes are on the crystal's structure and ground state.", "In our tests on oxides, the gap in r²SCAN with a U missed measured ones by 0.5 eV on average, and was about as often too wide as too narrow.", "r²SCAN+U can choose the wrong magnetic order, or give one to a crystal that really has none."], "structure": {"cell": {"a": 5.109, "b": 7.505, "c": 5.321, "beta": 90.26}, "sites": [["Mg", "2e", 0.0126, 0.25, 0.4315], ["Mg", "2e", 0.4978, 0.25, 0.9592], ["Cr", "2a", 0, 0, 0], ["Ta", "2d", 0.5, 0, 0.5], ["O", "2e", 0.6313, 0.25, 0.5623], ["O", "2e", 0.8724, 0.25, 0.069], ["O", "4f", 0.1825, 0.067, 0.6822], ["O", "4f", 0.3227, 0.0675, 0.1876]], "relaxed_in": "r²SCAN+U (U = 1 eV on Cr)", "starting_structure": "a calculated one from the Alexandria database"}, "values": {"filled_shells": {"Cr 3d": {"electrons_per_atom": 4.1, "centre_eV": -2.23, "lower_mark_eV": -5.3, "upper_mark_eV": -0.3}, "Ta 5d": {"electrons_per_atom": 2.4, "centre_eV": -5.31, "lower_mark_eV": -6.5, "upper_mark_eV": -2.7}, "O 2p": {"electrons_per_atom": 5.1, "centre_eV": -3.58, "lower_mark_eV": -6.0, "upper_mark_eV": -1.7}}, "shares_within_0.3_eV_of_the_valence_band_top_percent": {"Cr 3d": 57, "O 2p": 38, "Ta 5d": 1, "the rest": 5}, "shares_within_0.3_eV_of_the_conduction_band_bottom_percent": {"Ta 5d": 51, "Cr 3d": 32, "O 2p": 12, "the rest": 6}, "shares_of_the_highest_filled_state_percent": {"Cr 3d": 57, "O 2p": 38, "the rest": 5}, "shares_of_the_lowest_empty_state_percent": {"Ta 5d": 54, "Cr 3d": 33, "O 2p": 8, "the rest": 5}}, "ground_state": {"method": "r²SCAN+U", "program": "our DFT code", "energy_above_hull_meV_per_atom": 101, "magnetic_order": "antiferromagnetic"}, "run_times": {"this_property": ["Our DFT code, r²SCAN+U single point with density of states (40 atoms, 60 k-points, 528-point k-mesh for the density of states, spin-polarised): 4.0 min on 16 vCPUs (AMD EPYC)."]}}